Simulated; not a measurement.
{"molecule": "Mo(NH2)2", "what": "The cross section and rate for the ionisation of diamidomolybdenum by electrons, with its polarisability, in the gas", "formula": "H4MoN2", "ligands": {"NH2": "amido"}, "about": "Each species is calculated as one molecule in vacuum, in its lowest form found. Molecules are chosen to fill series, and some have never been made.", "series": ["The ions of M(NH2)2, in the gas", "The ions of Mo(NH2)X, in the gas", "The ions of MoX2, in the gas", "The ions of MoOₙ(NH2)2, in the gas", "The ions of Mo(NtBu)ₙ(NH2)2, in the gas", "The ions of MoCpₙ(NH2)2, in the gas", "The ions of MoCp₂₋ₙ(NH2)ₙ, in the gas", "The ions of MoF₂₋ₙ(NH2)ₙ, in the gas", "The ions of MoCl₂₋ₙ(NH2)ₙ, in the gas", "The ions of Mo(NH2)ₙ, in the gas"], "method": {"structure": "The lowest form found of the neutral, a quintet, from starts that the learned potential OrbMol-v2 proposed. It was relaxed in ωB97X-D3(BJ), in PySCF.", "cross_section": "The binary-encounter-Bethe (BEB) model of Kim and Rudd (Phys. Rev. A 50, 3954), a formula with no fitted constant, on the binding and kinetic energies of Hartree–Fock orbitals from PySCF 2.15.1. Those are in def2-TZVP. The level with the largest share (97%) of the orbital that ωB97X-D3(BJ)'s ion lacks is moved to ωB97M-V's vertical ionisation energy, as is any that lies above that, and the others keep Hartree–Fock's energies, which are often too deep. The rates depend strongly on those levels, so they're rougher than the peak. It's the total over all the ions that a collision gives, but leaves out excitation followed by autoionisation. Orbitals of like energies are listed together. Atoms beyond Ne have that basis uncontracted, and SBKJC core potentials, after Huo and Kim (Chem. Phys. Lett. 319, 576). Ionisation from those cores is left out.", "on_G₀W₀'s_levels": "The same sum, on ωB97X-D3(BJ)'s orbitals in that basis, with their binding energies from PySCF's G₀W₀ (density-fitted, by analytic continuation), and with no level moved. Each estimates a band of the photoelectron spectrum, without spin–orbit coupling, though beyond about 20 eV a real band often breaks up into satellites. Levels that DFT puts deeper than 40 eV only keep DFT's energies, and are marked so. A level's make-up is Löwdin's, in the free atoms' orbitals. Each spin has levels of its own, which only roughly stand for the ion's multiplets.", "dipole_and_polarisability": "ωB97M-V without its VV10 term, in PySCF, with all electrons in x2c-TZVPPall and diffuse functions. The polarisability is the electronic part alone, from the dipole in small static fields."}, "checks_against_measurements": ["On 1 measured peak cross section of a transition metal's compound, BEB on Hartree–Fock's levels is off by 0.30 Å² (2.0%), but that is too few to judge. BEB on G₀W₀'s levels is off by 9.7%.", "The rates, and the cross sections away from the peak, aren't checked.", "On 23 measured first photoelectron bands of transition metals' compounds (mostly closed shells), G₀W₀ is off by a mean of 0.25 eV (2.6%) and at most 0.7 eV, which passes the limit of 5% that was set beforehand. Their deeper levels aren't checked.", "On 16 measured polarisabilities (of hydrides, halides, three metallocenes and OsO4), ωB97M-V is off by a mean of 0.31 Å³ (3.6%), which passes the limit of 6% that was set beforehand, as do its trends. It had no case like this one, so this counts as unchecked."], "vertical_ionisation_energy_eV": {"ωB97M-V": 7.19, "PBE0-D3(BJ)": 7.22, "r²SCAN-D4": 7.23, "B2GP-PLYP-D3(BJ)": 7.21, "CCSD(T)": 7.27}, "Hartree–Fock_orbitals_[binding_eV,kinetic_eV,electrons]": [[7.9, 29.6, 1, "moved to the ionisation energy"], [9.2, 38.8, 1], [10.3, 56.4, 1], [10.4, 37.1, 1], [10.6, 39.7, 1], [10.7, 53.4, 1], [10.9, 39.9, 1], [11.3, 48.0, 1], [13.3, 46.5, 2], [15.1, 41.8, 1], [15.4, 41.8, 1], [16.8, 34.9, 3], [17.2, 34.6, 1], [29.2, 50.2, 3], [29.7, 50.7, 1], [45.6, 51.4, 1], [47.0, 50.4, 2], [53.0, 49.6, 3], [78.7, 33.2, 1], [83.6, 32.5, 1], [422.2, 601.9, 4]], "BEB_cross_section_Å²": {"8 eV": 0.122, "10 eV": 0.483, "12 eV": 1.25, "15 eV": 2.65, "20 eV": 4.95, "30 eV": 7.93, "50 eV": 10.2, "70 eV": 10.7, "100 eV": 10.4, "200 eV": 8.33, "500 eV": 4.94, "1000 eV": 3.0}, "its_peak": {"eV": 72, "Å²": 10.7}, "BEB_rate_coefficient_for_Maxwellian_electrons_m³_per_s": {"kT = 2 eV": {"value": 6.9e-16, "with_the_methods'_highest_and_lowest_ionisation_energies": [6.7e-16, 6.9e-16]}, "kT = 3 eV": {"value": 4e-15, "with_the_methods'_highest_and_lowest_ionisation_energies": [3.9e-15, 4e-15]}, "kT = 5 eV": {"value": 2e-14, "with_the_methods'_highest_and_lowest_ionisation_energies": [2e-14, 2e-14]}, "kT = 10 eV": {"value": 8.6e-14, "with_the_methods'_highest_and_lowest_ionisation_energies": [8.5e-14, 8.6e-14]}}, "on_G₀W₀'s_levels": {"G₀W₀_levels_[binding_eV,kinetic_eV,electrons,make-up]": [[7.3, 30.7, 1, "43% Mo 5s, 35% Mo 4d"], [8.1, 54.8, 1, "91% Mo 4d"], [8.2, 46.4, 1, "70% Mo 4d, 23% N 2p"], [8.5, 52.4, 1, "98% Mo 4d"], [9.4, 39.4, 1, "93% N 2p"], [9.8, 40.7, 3, "77% N 2p"], [12.2, 47.9, 2, "70% N 2p"], [13.6, 42.5, 1, "68% N 2p"], [14.0, 43.0, 1, "63% N 2p, 23% Mo 4d"], [15.8, 35.7, 4, "64% N 2p, 32% H 1s"], [25.5, 51.2, 4, "62% N 2s, 30% H 1s"], [42.7, 50.9, 2, "100% Mo 4p", "DFT's"], [43.5, 49.6, 1, "96% Mo 4p", "DFT's"], [45.8, 49.9, 3, "98% Mo 4p", "DFT's"], [70.4, 33.2, 1, "98% Mo 4s", "DFT's"], [72.7, 33.0, 1, "98% Mo 4s", "DFT's"], [391.2, 601.4, 4, "100% N 1s", "DFT's"]], "BEB_cross_section_Å²": {"8 eV": 0.0946, "10 eV": 0.856, "12 eV": 2.06, "15 eV": 3.86, "20 eV": 6.56, "30 eV": 9.86, "50 eV": 12.3, "70 eV": 12.7, "100 eV": 12.2, "200 eV": 9.63, "500 eV": 5.65, "1000 eV": 3.42}, "its_peak": {"eV": 68, "Å²": 12.7}, "BEB_rate_coefficient_for_Maxwellian_electrons_m³_per_s": {"kT = 2 eV": 1.1e-15, "kT = 3 eV": 5.9e-15, "kT = 5 eV": 2.7e-14, "kT = 10 eV": 1.1e-13}, "agreement": "Its first level, at 7.33 eV, is 2% above ωB97M-V's vertical ionisation energy. Its peak is 18% above that on Hartree–Fock's levels, and its rate at kT = 3 eV is 47% above theirs."}, "in_ωB97M-V": {"dipole_moment_D": 0.9, "mean_polarisability_Å³": 10.8}, "atoms_in_ωB97X-D3(BJ)_Å": "Mo 0.000 0.000 0.000; N 1.673 -0.394 0.964; H 2.266 0.308 1.390; H 1.904 -1.291 1.372; N -1.895 0.424 0.332; H -2.604 -0.260 0.567; H -2.238 1.338 0.601", "run_times": ["ωB97X-D3(BJ) relaxations of a neutral species, with its vibrations, and its single points in four functionals and with spin–orbit coupling, and its ions at that structure, its Hartree–Fock orbitals and its dipole in small fields, in PySCF (7 atoms): 1,489 s on 4 vCPUs (AMD EPYC).", "ωB97X-D3(BJ) single points of a neutral and its cation, with the neutral's Hartree–Fock orbitals and G0W0 levels, in PySCF (7 atoms): 39 s on 4 vCPUs (Intel Xeon)."]}